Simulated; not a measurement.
{"formula": "TmPdSn", "space_group": "Pnma", "property": "Mössbauer parameters", "of": {"nucleus": "119Sn"}, "method": {"name": "r²SCAN", "program": "our DFT code", "known_error": "In our tests its isomer shifts missed 27 measured ones by 0.12 mm/s on average, and its splittings were typically a quarter off, and too large for tin(II)."}, "notes": ["The parameters are for atoms at rest. Velocities are for the γ ray of 23.87 keV. The splitting has the sign of eQVzz, for the excited level's tabulated quadrupole moment Q of −132 mb (Stone, IAEA, INDC(NDS)-0833, 2021).", "The isomer shift is against CaSnO₃ or SnO₂, from the density at the nucleus by a straight line that is fitted to the measured shifts of 27 sites. How well it ranks similar crystals hasn't been tested. Any hyperfine field from the 4f moments of Tm is left out.", "Spin–orbit coupling is left out, which can move the gradients at and beside Sn. In our tests it moved some heavy elements' by next to nothing, and Bi's in Bi₂Se₃ by over half.", "The remaining notes are on the crystal's structure and ground state.", "Tm is calculated as trivalent, with its 4f electrons held in the core, so their moment and levels are left out. Its PAW file is pslibrary's, regenerated with an added f projector that was set by agreement with VASP.", "The ground state's values with spin–orbit coupling are our DFT code's without it, plus the changes that VASP finds in r²SCAN, since our DFT code can't add it with our PAW files that hold 4f electrons in the core."], "structure": {"cell": {"a": 7.079, "b": 4.588, "c": 7.876}, "sites": [["Tm", "4c", 0.009, 0.25, 0.2084], ["Pd", "4c", 0.2956, 0.25, 0.9173], ["Sn", "4c", 0.1982, 0.25, 0.5885]], "relaxed_in": "r²SCAN", "starting_structure": "a calculated one from the Open Quantum Materials Database"}, "values": {"sites": {"Sn": {"isomer_shift_mm_per_s": 1.63, "quadrupole_splitting_mm_per_s": -1.0, "Vzz_1e21_V_per_m2": 12.1, "asymmetry": 0.03, "Vzz_axis": "at 84° to its shortest bond (to Pd)"}}}, "ground_state": {"method": "r²SCAN", "program": "our DFT code", "energy_above_hull_meV_per_atom": 15, "magnetic_order_without_4f_moments": "none"}, "notes_on_the_results": {"notes": ["By Löwdin's projections, Sn's valence shell holds 1.32 s and 3.16 p electrons, of which the p orbital along the axis of Vzz holds 0.99 electrons, and the two across it 1.08 each on average. These counts move charge from anions to cations, so they compare only between sites with like neighbours, and to about 0.03 electron. In our tests an imbalance of under 0.2 electron followed the gradient poorly. In a few test crystals an s electron was worth about +3.6 mm/s of shift, and a p electron −0.4.", "The remaining notes are on the crystal's structure and ground state.", "The crystal lies 15 meV per atom above another structure of this formula, one from the Materials Project in space group P-62m."]}, "run_times": {"this_property": ["Our DFT code, r²SCAN single point with electric field gradients, 2 runs (12 atoms): 11 s (360 k-points) and 21 s (756 k-points) on 16 vCPUs (AMD EPYC).", "Our DFT code, r²SCAN single point (12 atoms, 360 k-points): 18 s on 16 vCPUs (AMD EPYC).", "Together these used 13 vCPU-minutes."]}}